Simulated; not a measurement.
{"formula": "Ti2TaMo", "space_group": "Immm", "property": "electric field gradients and quadrupole couplings", "method": {"name": "r²SCAN", "program": "dft", "known_error": "In our tests on 74 crystals, 83 quadrupole couplings of various elements lay typically 10% from the measured ones, and within 25% four times in five, though small ones can be far off."}, "notes": ["The gradients are for atoms at rest. Vzz is the tensor's principal value of largest size. A coupling is the size of eQVzz/h, for the isotope's tabulated quadrupole moment Q (Stone, IAEA, INDC(NDS)-0833, 2021).", "Spin–orbit coupling is left out, which can move the gradients at and beside Ta. In our tests it moved some heavy elements' by next to nothing, and Bi's in Bi₂Se₃ by over half."], "caution": "Some of these results are doubtful; see the notes after them.", "structure": {"cell": {"a": 3.202, "b": 4.581, "c": 9.137}, "sites": [["Ti", "4i", 0, 0, 0.271], ["Ta", "2b", 0, 0.5, 0.5], ["Mo", "2d", 0.5, 0, 0.5]], "relaxed_in": "r²SCAN", "starting_structure": "a calculated one from the Alexandria database"}, "values": {"sites": {"Ti": {"Vzz_1e21_V_per_m2": -2.69, "asymmetry": 0.77, "Vzz_axis": "along c", "isotope": "49Ti", "quadrupole_coupling_size_MHz": 16.1, "highest_NQR_line_MHz": 3.23}, "Ta": {"Vzz_1e21_V_per_m2": -12.0, "asymmetry": 0.01, "isotope": "181Ta", "quadrupole_coupling_size_MHz": 917, "highest_NQR_line_MHz": 197}, "Mo": {"Vzz_1e21_V_per_m2": 8.02, "asymmetry": 0.05, "isotope": "95Mo", "quadrupole_coupling_size_MHz": 4.27, "highest_NQR_line_MHz": 1.28}}}, "ground_state": {"method": "r²SCAN", "program": "dft", "energy_above_hull_meV_per_atom": 18, "magnetic_order": "none"}, "notes_on_the_results": {"notes": ["At Ta and Mo, a coarser mesh of k-points may change the gradient by up to a quarter, or by 0.04 × 10²¹ V/m² where it is small."]}, "run_times": {"this_property": ["r²SCAN single point with electric field gradients, 2 runs (4 atoms): 11 s (6,000 k-points) and 25 s (16,000 k-points) on 16 vCPUs (AMD EPYC)."]}}